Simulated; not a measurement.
{"film": "amorphous In–Ga–Zn oxide (In:Ga:Zn = 4:1:1)", "defect": "one added H", "method": "Plane-wave PAW DFT in VASP 6.6.1, with the potentials In_d, Ga_d_GW, Zn, O and H, at 450 eV, in a periodic amorphous cell of about 72 metal atoms, made self-consistent at the one k-point (¼, ¼, ¼). Each run begins with a rough one in PBEsol, which in a charged cell gives a BRMIX warning, as it starts from neutral atoms. Every run is a single point at a structure that r²SCAN relaxed in our DFT code, in a cell that a learned potential had quenched. A defect's structure is a minimum from a search about one site. It needn't be the lowest there, nor its charge the stable one. The cell has one defect for about 100 O, and a uniform background cancels any charge. Its O are matched to the perfect film's by the least movement, which also names any vacant site, and a distance from the defect is from the nearest of that site and its H. r²SCAN and LAK are meta-GGAs, and HSE06 is a screened hybrid. A quadrupole coupling, as NMR sees it, is C_Q = eQV_zz/h, where V_zz is the largest principal value in size of the electric field gradient at the nucleus, with the atoms at rest and no spin. η is that tensor's asymmetry, from 0 to 1, and near 1 the sign of C_Q means little. Q is 2.85783 for ²H, −25.58 for ¹⁷O, 772 for ¹¹⁵In, 107 for ⁷¹Ga and 122 for ⁶⁷Zn, in mb (Pyykkö, Mol. Phys. 116, 1328, 2018), the last good to 8%. The cores are frozen, so their polarisation is left out. The atoms described are any H, any hydroxyl's O, the nearest metal to any H on metal and, where electrons are trapped, the nearby metal or pair of metals whose spheres gain most s electrons in r²SCAN. Beside an H, those must also match the metals that hold the electrons in our DFT code. If that leaves no O or no metal, the most changed one is added, which is that within 4 Å whose 1s level the defect moves most, up or down. In, Ga and Zn count as bonded to O within 2.65, 2.35 and 2.5 Å, and to H within 2.45, 2.2 and 2.25, and H to O within 1.3.", "film's_making": "The film is modelled by 7 cubic, periodic and stoichiometric cells of 174 atoms, with no surface and no hydrogen of their own. A learned potential cooled each from a melt, at 10 K/ps from 1,900 to 700 K, at no pressure. 1 more of this film's cells was dropped for beginning to crystallise. r²SCAN relaxed the cells to zero pressure, though a cube keeps a shear stress of about 1 GPa, and aged them: it put a vacancy (neutral, and +2) or a proton at each O, or a hydride beside each metal atom, relaxed, undid that and relaxed again, and kept any form that was over 0.04 eV lower with no O–O or metal–metal bond. A wider search can still find lower ones. A sputtered or ALD film isn't made so, and its structure may differ.", "known_errors": "Against PySCF's r²SCAN with all electrons in 11 small molecules, the gradients at In, Ga and Zn were on average 10 to 12% too small with the usual potentials, and 2 to 4% with semicore ones, which free the next s and p shells. With either they were about 4% too small at O, and 3% too large at H. In four cells of amorphous InGaZnO₄, semicore potentials raised In's by 10%, Ga's by 9% and Zn's by 4%. No value here is corrected for that. In five defects' cells with the usual potentials, a cutoff of 600 eV or four k-points moved an element's in r²SCAN by under 1% on average. No larger cell was tried, and no second code has repeated a film.", "lab_check": "Against seven measured couplings of Zn, Ga and O in crystalline oxides and hydroxides, r²SCAN's median miss was 20%, which misses our bar of 15%, LAK's 20% and HSE06's 18%. r²SCAN's were 20 to 26% too small at three Ga, 43% at the one Zn, and up to 17% too large at three O. With semicore potentials, which we tried afterwards, its median miss was 18%. We found none at In or H, or in a film.", "series": "Quadrupole couplings: added H atoms in amorphous In–Ga–Zn oxide (In:Ga:Zn = 4:1:1)", "cell": {"name": "cell 2, site 167, from a search of the whole cell", "atoms_with_no_defect": "In48 Ga12 Zn12 O102", "side_Å": 13.23, "film's_density_g/cm³": 6.37}, "charge": "−1", "hydrogen_is": "a hydroxyl", "atoms_within_4_Å_of_the_defect_or_described_below,_by_their_numbers_in_this_cell,_xyz_in_Å": "H 174: 0.00 0.00 0.00; O 105: 0.16 -0.71 -0.64; O 117: -1.05 1.68 -1.15; Zn 60: 1.73 0.10 -1.70; In 29: -1.64 -0.12 -1.98; O 89: -2.10 0.39 1.59; O 170: 1.15 -1.49 1.90; In 21: -0.22 -2.68 0.43; In 42: -0.50 -0.59 2.85; O 164: 2.14 1.94 -1.04; In 4: -2.17 2.35 0.63; O 167: -2.90 -1.30 -0.83; O 79: 0.44 1.34 3.11; O 127: -1.40 -2.36 2.19; In 19: 0.37 2.60 -2.36; O 94: -0.72 -1.39 -3.33; O 97: 0.59 -3.44 -1.44; O 172: 3.28 1.29 1.55; Ga 56: -3.85 -0.25 0.41; Ga 48: 2.64 2.79 0.55; O 129: 1.42 1.08 -3.45; In 38: 3.28 -0.99 1.83; O 133: 2.57 -1.38 -2.64; In 20: 3.82 -2.13 -0.73", "about_this_form": ["Unlike most, this form came from a search of the whole cell, and its H lies within 3.5 Å of the site.", "Its H is bonded as at charge +1, and metals nearby trap the two further electrons. Except in Ga-rich films with no In, such forms nearly always lie over their site's form at +1 in HSE06, even with the Fermi level at the conduction edge.", "The film doesn't go back once this defect is undone, so its changes include a lasting rearrangement."], "nuclei": [{"nucleus": "²H of atom 174", "is": "a hydroxyl's H", "neighbours_(and_how_many_O_each_metal_has)": "nearest O at 0.969 and 2.29 Å; its O has Zn at 2.06 Å (4 O), In at 2.28 Å (6 O), In at 2.32 Å (5 O)", "C_Q_MHz": {"r²SCAN": 0.292, "LAK": 0.293, "HSE06": 0.294}, "η": {"r²SCAN": 0.04, "LAK": 0.04, "HSE06": 0.04}}, {"nucleus": "¹⁷O of atom 105", "is": "a hydroxyl's O", "neighbours_(and_how_many_O_each_metal_has)": "Zn at 2.06 Å (4 O), In at 2.28 Å (6 O), In at 2.32 Å (5 O); H at 0.969 Å", "from_the_defect_Å": 0.97, "in_the_perfect_film": "Zn at 2.03 Å (4 O), In at 2.13 Å (5 O), In at 2.22 Å (5 O), In at 2.31 Å (5 O)", "moved_from_there_Å": 0.5, "in_the_perfect_film_in_r²SCAN": {"C_Q_MHz": 2.75, "η": 0.56}, "C_Q_MHz": {"r²SCAN": -5.74, "LAK": -6.09, "HSE06": -5.71}, "η": {"r²SCAN": 0.84, "LAK": 0.76, "HSE06": 0.84}}, {"nucleus": "¹¹⁵In of atom 20", "is": "a metal with a share of the trapped electrons", "neighbours": "O at 2.05, 2.09, 2.41 and 2.50 Å; nearest metal In at 2.86 Å", "from_the_defect_Å": 4.44, "in_the_perfect_film": "O at 1.99, 2.00, 2.01, 2.28 and 2.40 Å; nearest metal Zn at 3.15 Å", "moved_from_there_Å": 0.36, "s_electrons_gained_in_r²SCAN": 0.15, "in_the_perfect_film_in_r²SCAN": {"C_Q_MHz": 369, "η": 0.3}, "C_Q_MHz": {"r²SCAN": 385, "LAK": -400, "HSE06": -410}, "η": {"r²SCAN": 0.99, "LAK": 0.96, "HSE06": 0.99}}, {"nucleus": "¹¹⁵In of atom 38", "is": "a metal with a share of the trapped electrons", "neighbours": "O at 2.15, 2.18, 2.24, 2.27 and 2.30 Å; nearest metal In at 2.86 Å", "from_the_defect_Å": 3.89, "in_the_perfect_film": "O at 2.04, 2.13, 2.15, 2.16, 2.18 and 2.33 Å; nearest metal Zn at 2.89 Å", "moved_from_there_Å": 0.38, "s_electrons_gained_in_r²SCAN": 0.05, "in_the_perfect_film_in_r²SCAN": {"C_Q_MHz": -143, "η": 0.92}, "C_Q_MHz": {"r²SCAN": 64, "LAK": 71, "HSE06": 72}, "η": {"r²SCAN": 0.8, "LAK": 0.97, "HSE06": 0.8}}], "other_atoms_within_4_Å": {"columns": "the atom (and its neighbours), its distance from the defect in Å, C_Q in MHz in the perfect film in r²SCAN, the same here in r²SCAN, LAK and HSE06, and η here in r²SCAN", "rows": ["O 117 (In3) 2.29 5.63 5.14 4.74 5.44 0.32", "Zn 60 (4 O) 2.43 -15.7 24.0 24.4 24.2 0.72", "In 29 (5 O) 2.57 -176 -134 -134 -143 0.39", "O 89 (In2Ga2) 2.66 2.46 1.86 1.76 1.96 0.53", "O 170 (In4, was In2Zn) 2.67 4.87 -2.16 -1.95 -2.26 0.45", "In 21 (6 O, was 5 O) 2.72 100 -114 -113 -122 0.35", "In 42 (6 O, was 5 O) 2.95 282 282 279 296 0.49", "O 164 (InGaZn2, was InGaZn) 3.07 4.69 -2.92 -2.69 -3.03 0.34", "In 4 (6 O) 3.26 -224 -230 -228 -242 0.56", "O 167 (In2Ga) 3.28 5.26 4.93 4.62 5.15 0.04", "O 79 (InGa2, was In2Ga2) 3.42 4.06 3.58 3.35 3.73 0.84", "O 127 (In2Ga) 3.51 4.70 4.84 4.48 5.03 0.58", "In 19 (6 O) 3.53 222 177 176 188 0.24", "O 94 (In2Ga) 3.68 4.50 4.35 3.99 4.62 0.39", "O 97 (In4) 3.77 0.93 -0.93 -0.83 -1.03 0.66", "O 172 (InGa2Zn) 3.85 3.62 3.21 3.02 3.38 0.70", "Ga 56 (5 O) 3.88 16.7 16.8 17.0 17.5 0.95", "Ga 48 (4 O) 3.88 31.5 35.9 36.0 37.2 0.20", "O 129 (In2Zn, was In3Zn) 3.88 2.46 4.30 -4.03 4.50 0.97", "O 133 (In3Zn) 3.93 3.18 3.40 3.23 3.55 0.50"]}, "run_times": ["r²SCAN ground state, with core levels and field gradients, in VASP, 2 runs (174 to 175 atoms): 668 to 924 s each on 16 vCPUs (AMD EPYC).", "LAK ground state, with core levels and field gradients, in VASP (175 atoms): 1,199 s on 16 vCPUs (AMD EPYC).", "HSE06 ground state, with core levels and field gradients, in VASP (175 atoms): 3,142 s on 16 vCPUs (Intel Xeon)."]}